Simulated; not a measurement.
{"film": "amorphous In–Ga–Zn oxide (In:Ga:Zn = 1:2:1)", "defect": "one added H", "method": "Plane-wave PAW DFT in VASP 6.6.1, with the potentials In_d, Ga_d_GW, Zn, O and H, at 450 eV, in a periodic amorphous cell of about 72 metal atoms, made self-consistent at the one k-point (¼, ¼, ¼). Each run begins with a rough one in PBEsol, which in a charged cell gives a BRMIX warning, as it starts from neutral atoms. Every run is a single point at a structure that r²SCAN relaxed in our DFT code, in a cell that a learned potential had quenched. A defect's structure is a minimum from a search about one site. It needn't be the lowest there, nor its charge the stable one. The cell has one defect for about 100 O, and a uniform background cancels any charge. Its O are matched to the perfect film's by the least movement, which also names any vacant site, and a distance from the defect is from the nearest of that site and its H. r²SCAN and LAK are meta-GGAs, and HSE06 is a screened hybrid. A hyperfine coupling, as ESR or ENDOR sees it, is between the cell's one unpaired electron and a nucleus, with the atoms at rest, scalar relativity and no spin–orbit coupling. It has an isotropic (Fermi contact) part and a dipolar one, and its principal values include both. The core's polarisation is included for O, and left out for the metals. The nuclear g-factors are 5.586 for ¹H, −0.758 for ¹⁷O, 1.231 for ¹¹⁵In, 1.344 for ⁶⁹Ga and 0.350 for ⁶⁷Zn, from PySCF's table. An atom's spin is that within its own sphere, so the atoms' spins add up to less than one, and H's small sphere holds only about 37% of a neutral H atom's. The spread is the share of the atoms over which the spin lies, by the participation ratio of their spins' sizes. The pattern's standard deviation is that in field of all the ESR lines together, resolved splittings included, from the couplings of all the cell's In, Ga and H, taken as those isotopes, over all directions, at a g of 2 and in a much greater field. It isn't one line's width, and where one nucleus gives most of it, ESR may see separate lines. In, Ga and Zn count as bonded to O within 2.65, 2.35 and 2.5 Å, and to H within 2.45, 2.2 and 2.25, and H to O within 1.3.", "film's_making": "The film is modelled by 8 cubic, periodic and stoichiometric cells of 171 atoms, with no surface and no hydrogen of their own. A learned potential cooled each from a melt, at 10 K/ps from 1,900 to 700 K, at no pressure. r²SCAN relaxed the cells to zero pressure, though a cube keeps a shear stress of about 1 GPa, and aged them: it put a vacancy (neutral, and +2) or a proton at each O, or a hydride beside each metal atom, relaxed, undid that and relaxed again, and kept any form that was over 0.04 eV lower with no O–O or metal–metal bond. A wider search can still find lower ones. A sputtered or ALD film isn't made so, and its structure may differ.", "known_errors": "Such a form is almost never the stable one, and many sites have none. Of about 2,100, 99% lay over the mean of the two neighbouring charges in HSE06, and a neutral H atom by 1.7 to 3.2 eV. In eight small radicals in r²SCAN, each element's largest principal values were on average within 3% of those of PySCF with all electrons. In another, whose spin lies in a p orbital of O, r²SCAN's isotropic part there was 50% too large, and HSE06's 4%. At a Zn with spin in its d shell, the core's term that is left out can exceed the isotropic coupling. In six defects' cells in r²SCAN, four k-points moved the largest isotropic coupling by at most 3%, though in three the gap closed, so a larger cell, which wasn't tried, might not hold the electron so. LAK's and HSE06's values are at r²SCAN's structure, and would differ at their own. No second code has repeated a film.", "lab_check": "Against the largest principal values at ten nuclei, of interstitial Zn in ZnSe, H in CaF₂, muonium in MgO and the radicals ZnH, GaO and InO, HSE06's median miss was 5%, with eight within 30%, which passes our bars of 15% and three quarters. r²SCAN's was 5%, and LAK's 6%. But the only Ga and In among them, in GaO and InO, were 46 and 68% too small in HSE06, 30 and 44% in r²SCAN, and 10 and 12% in LAK. We found no measured coupling of a vacancy, or in a film.", "series": "Hyperfine couplings: added H atoms in amorphous In–Ga–Zn oxide (In:Ga:Zn = 1:2:1)", "cell": {"name": "cell 4, site 139", "atoms_with_no_defect": "In18 Ga36 Zn18 O99", "side_Å": 12.97, "film's_density_g/cm³": 5.66}, "charge": "0", "hydrogen_is": "H on metal", "about_this_form": ["This form is a minimum in r²SCAN, but not in HSE06. Relaxing it in HSE06 in our DFT code led to another structure, with a move of 1.8 Å and a formation energy about 1.2 eV lower. All values here, HSE06's included, are at r²SCAN's structure."], "electrons": "one fewer than O²⁻, OH⁻, H⁻ and H₂ need, as with a neutral H atom or a hole on O", "energy_over_the_mean_of_the_two_neighbouring_charges'_forms_(at_−1,_the_one_that_was_searched_as_H⁻_on_metal)_in_HSE06_in_dft,_which_is_positive_if_this_form_is_never_the_stable_one_eV": 2.12, "spin's_spread": {"r²SCAN": 0.028, "LAK": 0.028, "HSE06": 0.025}, "atom_with_the_most_spin_in_its_sphere": {"r²SCAN": "O 115", "LAK": "O 115", "HSE06": "O 115"}, "nuclei,_which_are_any_H_and_the_atoms_with_the_most_spin_or_contact_density": [{"nucleus": "¹H of atom 171", "neighbours_(and_how_many_O_each_metal_has)": "Zn at 1.60 Å (4 O); nearest O at 2.30 and 2.45 Å", "spin_in_s,_p_and_d": {"r²SCAN": "0.200 0.000 0.000", "LAK": "0.198 0.000 0.000", "HSE06": "0.224 0.000 0.000"}, "isotropic_coupling_MHz": {"HSE06": 850}, "principal_values_MHz": {"HSE06": [846, 851, 853]}}, {"nucleus": "¹⁷O of atom 115", "neighbours_(and_how_many_O_each_metal_has)": "Ga at 1.89 Å (4 O), Zn at 1.95 Å (4 O), Zn at 1.99 Å (4 O)", "from_the_defect_Å": 2.45, "in_the_perfect_film": "Ga at 1.88 Å (4 O), Zn at 1.92 Å (4 O), Zn at 1.95 Å (4 O)", "moved_from_there_Å": 0.12, "spin_in_s,_p_and_d": {"r²SCAN": "0.009 0.238 0.000", "LAK": "0.009 0.252 0.000", "HSE06": "0.009 0.245 0.000"}, "isotropic_coupling_MHz": {"HSE06": -58}, "principal_values_MHz": {"HSE06": [-12, -12, -152]}}, {"nucleus": "⁶⁷Zn of atom 71", "neighbours": "O at 1.99, 2.05, 2.06 and 2.08 Å; H at 1.60 Å; nearest metal Ga at 2.79 Å", "from_the_defect_Å": 1.6, "in_the_perfect_film": "O at 1.90, 1.95, 2.06 and 2.08 Å; nearest metal Ga at 2.73 Å", "moved_from_there_Å": 0.17, "spin_in_s,_p_and_d": {"r²SCAN": "-0.007 0.025 0.106", "LAK": "-0.009 0.022 0.111", "HSE06": "-0.007 0.030 0.093"}, "isotropic_coupling_MHz": {"HSE06": -39.7}, "principal_values_MHz": {"HSE06": [-15.1, -38.3, -65.8]}}, {"nucleus": "¹⁷O of atom 83", "neighbours_(and_how_many_O_each_metal_has)": "Ga at 1.84 Å (4 O), Zn at 2.06 Å (4 O), In at 2.25 Å (6 O)", "from_the_defect_Å": 2.88, "in_the_perfect_film": "Ga at 1.81 Å (4 O), Ga at 2.05 Å (5 O), In at 2.20 Å (5 O)", "moved_from_there_Å": 1.31, "spin_in_s,_p_and_d": {"r²SCAN": "0.004 0.081 0.000", "LAK": "0.004 0.082 0.000", "HSE06": "0.004 0.072 0.000"}, "isotropic_coupling_MHz": {"HSE06": -26.9}, "principal_values_MHz": {"HSE06": [-12.8, -13.1, -54.6]}}, {"nucleus": "⁶⁹Ga of atom 30", "neighbours": "O at 1.80, 1.83, 1.87 and 1.96 Å; nearest metal Ga at 2.96 Å", "from_the_defect_Å": 2.59, "in_the_perfect_film": "O at 1.83, 1.85, 1.86, 2.09 and 2.14 Å; nearest metal Ga at 2.97 Å", "moved_from_there_Å": 0.21, "spin_in_s,_p_and_d": {"r²SCAN": "-0.001 -0.002 0.000", "LAK": "-0.001 -0.002 0.000", "HSE06": "-0.001 -0.002 0.000"}, "isotropic_coupling_MHz": {"HSE06": -18.3}, "principal_values_MHz": {"HSE06": [-17.9, -18.3, -18.7]}}, {"nucleus": "⁶⁹Ga of atom 47", "neighbours": "O at 1.82, 1.87, 1.89 and 1.89 Å; nearest metal Zn at 2.79 Å", "from_the_defect_Å": 3.69, "in_the_perfect_film": "O at 1.83, 1.86, 1.88 and 1.89 Å; nearest metal Zn at 2.73 Å", "moved_from_there_Å": 0.05, "spin_in_s,_p_and_d": {"r²SCAN": "-0.002 -0.001 0.002", "LAK": "-0.003 -0.001 0.002", "HSE06": "-0.002 0.000 0.002"}, "isotropic_coupling_MHz": {"HSE06": -33.2}, "principal_values_MHz": {"HSE06": [-30.2, -33.9, -35.5]}}, {"nucleus": "⁶⁷Zn of atom 54", "neighbours": "O at 1.95, 1.98, 2.01 and 2.04 Å; nearest metal Ga at 3.01 Å", "from_the_defect_Å": 3.17, "in_the_perfect_film": "O at 1.92, 1.97, 2.03 and 2.04 Å; nearest metal Ga at 2.91 Å", "moved_from_there_Å": 0.04, "spin_in_s,_p_and_d": {"r²SCAN": "-0.002 -0.001 0.003", "LAK": "-0.002 -0.002 0.003", "HSE06": "-0.002 -0.001 0.002"}, "isotropic_coupling_MHz": {"HSE06": -6.8}, "principal_values_MHz": {"HSE06": [-6.2, -6.8, -7.4]}}], "ESR_pattern's_standard_deviation_mT": {"whole": {"r²SCAN": 13.9, "LAK": 13.8, "HSE06": 15.3}, "without_the_nucleus_that_adds_most": {"r²SCAN": 2.2, "LAK": 2.7, "HSE06": 2.1}}, "run_times": ["r²SCAN single point with spin, and hyperfine couplings, in VASP (172 atoms): 1,909 s on 16 vCPUs (Intel Xeon).", "LAK single point with spin, and hyperfine couplings, in VASP (172 atoms): 2,751 s on 16 vCPUs (AMD EPYC).", "HSE06 single point with spin, and hyperfine couplings, in VASP (172 atoms): 4,959 s on 32 vCPUs (AMD EPYC)."]}